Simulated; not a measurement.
{"formula": "Li2PbThTe4", "space_group": "P2/m", "property": "Bader charges", "method": {"name": "r²SCAN+rVV10, with Bader's analysis of the density", "program": "our DFT code", "known_error": "In our tests on over 100 crystals, our DFT code's and VASP's mean charges of an element differed by 0.01 e in the median, and by about 0.3 e at most, in perchlorates, where our DFT code's match a calculation with all the electrons."}, "notes": ["Sites are numbered by element in the order of the structure's list, and are given only where an element's atoms differ by 0.05 e or more.", "A Bader charge is not an oxidation state: in a salt it's usually smaller, and in an alloy it also counts how the atoms share the space.", "Our own script averages the atoms' charges, and gives any maximum of the density on a bond between two like atoms of a non-metal or metalloid to those atoms.", "The values leave out spin–orbit coupling.", "The remaining notes are on the crystal's structure and ground state.", "Without spin–orbit coupling, a narrow gap in r²SCAN+rVV10 of a compound of Sb, Te, Hg or Tl can be too wide as well as too narrow."], "structure": {"cell": {"a": 7.446, "b": 4.478, "c": 7.78, "beta": 109.7}, "sites": [["Li", "1a", 0, 0, 0], ["Li", "1f", 0, 0.5, 0.5], ["Pb", "1e", 0.5, 0.5, 0], ["Th", "1g", 0.5, 0, 0.5], ["Te", "2m", 0.2367, 0, 0.7358], ["Te", "2n", 0.2385, 0.5, 0.2535]], "relaxed_in": "r²SCAN+rVV10", "starting_structure": "a calculated one from the Alexandria database"}, "values": {"mean_charges_e": {"Li": 0.91, "Pb": 0.77, "Th": 2.04, "Te": -1.16}, "charges_of_unlike_sites_e": {"Te1": -1.13, "Te2": -1.19}, "mean_basin_volumes_Å3": {"Li": 4.4, "Pb": 26.5, "Th": 24.1, "Te": 46.2}}, "ground_state": {"method": "r²SCAN+rVV10", "program": "our DFT code", "energy_above_hull_meV_per_atom": 24, "magnetic_order": "none"}, "run_times": {"this_property": ["Our DFT code, r²SCAN+rVV10 single point with Bader charges (8 atoms, 168 k-points): 46 s on 4 vCPUs (Intel Xeon)."]}}